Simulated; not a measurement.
{"series": "a molecule that passivates one dangling bond and frees an H atom (at H159, a dangling bond on Ga, backed by three N) in a stack of Si₃N₄ on the polar faces of GaN, by the molecule", "what_changes": "the molecule", "about": "These values are gathered from the members' own records, and the series may have further members that aren't given here. A pair of members is compared in the methods that have both. The methods disagree on it if two put it in opposite orders, each by more than any stated margin, and it's otherwise too close to tell if one is within that margin. Signs are counted likewise. A percentage is null where the mean size is within the margin. Agreement between methods doesn't show that they're right.", "quantities": [{"quantity": "the barrier from the start, in eV", "methods_and_checks": ["Plane-wave PAW DFT, with waves that fade out about a cutoff of 510 eV and end at 561, the one k-point (¼, ¼, ¼) and 0.01 eV of Gaussian smearing. A learned potential proposed each route, and r²SCAN and HSE06 each relaxed its ends and its elastic band, unless a member's note says otherwise. The other hybrids are single points on HSE06's path, and the other functionals on r²SCAN's. Each member has its own lowest route, so the partner atoms can differ, as well as what the series changes. A route has a start and an end. Each is this route's own local minimum, with the reactants or the products side by side, and their lowest form can lie well under it. A site alone was relaxed once from the clean stack's structure, with no search for lower forms. Against 10 measured activation energies of H₂'s reaction with dangling bonds and of the H's loss, with zero-point terms, HSE06 was 0.35 eV off on average (16% of their size). That missed our marks, but beat predicting no change between like cases. The others' mean misses were: HISS 0.36 eV (17%), r²SCAN 0.39 eV (18%). At the Si and Ge of a channel, its barriers counted from H₂ in the gas were on average 0.33 eV too low (21%), and its energies to free an H atom 0.48 eV too high (18%). Some of the measured barriers count from H₂ dissolved in the oxide, which could move that first error by 0.1 eV (6%) either way. Those are all in Si, SiGe, SiC or SiO₂, and no other material's, passivant's or step's energy was checked."], "members": [{"member": "HF", "note": "In HSE06 and r²SCAN the H that is given off ends bonded to N291, and not as a free atom. In HSE06 and r²SCAN the program warned that an end may lie above its minimum, which would make the barrier from it too low. In HSE06 the start lies under 0.03 eV below the top, and so is hardly a minimum. In HSE06 the path from the start has to climb at least 0.23 eV out of a well past the top, which is more than its barrier. So no rate is given that way. In HSE06 and r²SCAN the path passes a well of at least 0.23 eV, so it is more than one step, and only one of its tops was climbed. In HSE06 the path dips at least 0.20 eV under its end on that side of the top, so the barrier from that dip is higher. In r²SCAN the path dips at least 0.11 eV under its end on that side of the top, so the barrier from that dip is higher.", "HSE06": 0.02, "HISS": 0.04, "LC-ωPBE": 0.06, "r²SCAN": 0.05, "r²SCAN+rVV10": 0.05, "RPBE": 0.0}, {"member": "H₂", "note": "In HSE06 and r²SCAN the H that is given off ends bonded to N253, and not as a free atom. In r²SCAN the start's H₂ is stretched, so it is bound to the site and not free.", "HSE06": 0.65, "HISS": 0.61, "LC-ωPBE": 0.6, "r²SCAN": 0.61, "r²SCAN+rVV10": 0.61, "RPBE": 0.7}], "agreement": {"margin": 0.05, "all methods": {"on_each_member's_sign": {"agree": 1, "disagree": 0, "too_close_to_tell": 1}, "on_each_pair's_order": {"agree": 1, "disagree": 0}}, "HISS against HSE06": {"on_each_member's_sign": {"agree": 1, "disagree": 0, "too_close_to_tell": 1}, "on_each_pair's_order": {"agree": 1, "disagree": 0}, "mean_difference": -0.01, "mean_absolute_difference_as_percent_of_the_mean_size": 9.0, "mean_absolute_difference_in_changes_between_members_as_percent_of_their_mean_size": 9.5}, "LC-ωPBE against HSE06": {"on_each_member's_sign": {"agree": 1, "disagree": 0, "too_close_to_tell": 1}, "on_each_pair's_order": {"agree": 1, "disagree": 0}, "mean_difference": -0.005, "mean_absolute_difference_as_percent_of_the_mean_size": 13.4, "mean_absolute_difference_in_changes_between_members_as_percent_of_their_mean_size": 14.3}, "r²SCAN against HSE06": {"on_each_member's_sign": {"agree": 1, "disagree": 0, "too_close_to_tell": 1}, "on_each_pair's_order": {"agree": 1, "disagree": 0}, "mean_difference": -0.005, "mean_absolute_difference_as_percent_of_the_mean_size": 10.4, "mean_absolute_difference_in_changes_between_members_as_percent_of_their_mean_size": 11.1}, "r²SCAN+rVV10 against HSE06": {"on_each_member's_sign": {"agree": 1, "disagree": 0, "too_close_to_tell": 1}, "on_each_pair's_order": {"agree": 1, "disagree": 0}, "mean_difference": -0.005, "mean_absolute_difference_as_percent_of_the_mean_size": 10.4, "mean_absolute_difference_in_changes_between_members_as_percent_of_their_mean_size": 11.1}, "RPBE against HSE06": {"on_each_member's_sign": {"agree": 1, "disagree": 0, "too_close_to_tell": 1}, "on_each_pair's_order": {"agree": 1, "disagree": 0}, "mean_difference": 0.015, "mean_absolute_difference_as_percent_of_the_mean_size": 10.4, "mean_absolute_difference_in_changes_between_members_as_percent_of_their_mean_size": 11.1}}}, {"quantity": "the top's height over the separated reactants, with the site neutral, any molecule in the gas and any carrier at the band edge of GaN, in eV", "methods_and_checks": ["Plane-wave PAW DFT, with waves that fade out about a cutoff of 510 eV and end at 561, the one k-point (¼, ¼, ¼) and 0.01 eV of Gaussian smearing. A learned potential proposed each route, and r²SCAN and HSE06 each relaxed its ends and its elastic band, unless a member's note says otherwise. The other hybrids are single points on HSE06's path, and the other functionals on r²SCAN's. Each member has its own lowest route, so the partner atoms can differ, as well as what the series changes. A route has a start and an end. Each is this route's own local minimum, with the reactants or the products side by side, and their lowest form can lie well under it. A site alone was relaxed once from the clean stack's structure, with no search for lower forms. Against 10 measured activation energies of H₂'s reaction with dangling bonds and of the H's loss, with zero-point terms, HSE06 was 0.35 eV off on average (16% of their size). That missed our marks, but beat predicting no change between like cases. The others' mean misses were: HISS 0.36 eV (17%), r²SCAN 0.39 eV (18%). At the Si and Ge of a channel, its barriers counted from H₂ in the gas were on average 0.33 eV too low (21%), and its energies to free an H atom 0.48 eV too high (18%). Some of the measured barriers count from H₂ dissolved in the oxide, which could move that first error by 0.1 eV (6%) either way. Those are all in Si, SiGe, SiC or SiO₂, and no other material's, passivant's or step's energy was checked."], "members": [{"member": "HF", "note": "In HSE06 and r²SCAN the H that is given off ends bonded to N291, and not as a free atom. In HSE06 and r²SCAN the program warned that an end may lie above its minimum, which would make the barrier from it too low. In HSE06 the start lies under 0.03 eV below the top, and so is hardly a minimum. In HSE06 the path from the start has to climb at least 0.23 eV out of a well past the top, which is more than its barrier. So no rate is given that way. In HSE06 and r²SCAN the path passes a well of at least 0.23 eV, so it is more than one step, and only one of its tops was climbed. In HSE06 the path dips at least 0.20 eV under its end on that side of the top, so the barrier from that dip is higher. In r²SCAN the path dips at least 0.11 eV under its end on that side of the top, so the barrier from that dip is higher.", "HSE06": 0.89, "HISS": 0.83, "LC-ωPBE": 0.78, "r²SCAN": 0.63, "r²SCAN+rVV10": 0.42, "RPBE": 1.43}, {"member": "H₂", "note": "In HSE06 and r²SCAN the H that is given off ends bonded to N253, and not as a free atom. In r²SCAN the start's H₂ is stretched, so it is bound to the site and not free.", "HSE06": 1.39, "HISS": 1.3, "LC-ωPBE": 1.31, "r²SCAN": 1.27, "r²SCAN+rVV10": 1.16, "RPBE": 1.78}], "agreement": {"margin": 0.05, "all methods": {"on_each_member's_sign": {"agree": 2, "disagree": 0}, "on_each_pair's_order": {"agree": 1, "disagree": 0}}, "HISS against HSE06": {"on_each_member's_sign": {"agree": 2, "disagree": 0}, "on_each_pair's_order": {"agree": 1, "disagree": 0}, "mean_difference": -0.075, "mean_absolute_difference_as_percent_of_the_mean_size": 6.6, "mean_absolute_difference_in_changes_between_members_as_percent_of_their_mean_size": 6.0}, "LC-ωPBE against HSE06": {"on_each_member's_sign": {"agree": 2, "disagree": 0}, "on_each_pair's_order": {"agree": 1, "disagree": 0}, "mean_difference": -0.095, "mean_absolute_difference_as_percent_of_the_mean_size": 8.3, "mean_absolute_difference_in_changes_between_members_as_percent_of_their_mean_size": 6.0}, "r²SCAN against HSE06": {"on_each_member's_sign": {"agree": 2, "disagree": 0}, "on_each_pair's_order": {"agree": 1, "disagree": 0}, "mean_difference": -0.19, "mean_absolute_difference_as_percent_of_the_mean_size": 16.7, "mean_absolute_difference_in_changes_between_members_as_percent_of_their_mean_size": 28.0}, "r²SCAN+rVV10 against HSE06": {"on_each_member's_sign": {"agree": 2, "disagree": 0}, "on_each_pair's_order": {"agree": 1, "disagree": 0}, "mean_difference": -0.35, "mean_absolute_difference_as_percent_of_the_mean_size": 30.7, "mean_absolute_difference_in_changes_between_members_as_percent_of_their_mean_size": 48.0}, "RPBE against HSE06": {"on_each_member's_sign": {"agree": 2, "disagree": 0}, "on_each_pair's_order": {"agree": 1, "disagree": 0}, "mean_difference": 0.465, "mean_absolute_difference_as_percent_of_the_mean_size": 40.8, "mean_absolute_difference_in_changes_between_members_as_percent_of_their_mean_size": 30.0}}}, {"quantity": "the reaction energy between the separated reactants and products, in eV", "methods_and_checks": ["Plane-wave PAW DFT, with waves that fade out about a cutoff of 510 eV and end at 561, the one k-point (¼, ¼, ¼) and 0.01 eV of Gaussian smearing. A learned potential proposed each route, and r²SCAN and HSE06 each relaxed its ends and its elastic band, unless a member's note says otherwise. The other hybrids are single points on HSE06's path, and the other functionals on r²SCAN's. Each member has its own lowest route, so the partner atoms can differ, as well as what the series changes. A route has a start and an end. Each is this route's own local minimum, with the reactants or the products side by side, and their lowest form can lie well under it. A site alone was relaxed once from the clean stack's structure, with no search for lower forms. Against 10 measured activation energies of H₂'s reaction with dangling bonds and of the H's loss, with zero-point terms, HSE06 was 0.35 eV off on average (16% of their size). That missed our marks, but beat predicting no change between like cases. The others' mean misses were: HISS 0.36 eV (17%), r²SCAN 0.39 eV (18%). At the Si and Ge of a channel, its barriers counted from H₂ in the gas were on average 0.33 eV too low (21%), and its energies to free an H atom 0.48 eV too high (18%). Some of the measured barriers count from H₂ dissolved in the oxide, which could move that first error by 0.1 eV (6%) either way. Those are all in Si, SiGe, SiC or SiO₂, and no other material's, passivant's or step's energy was checked."], "members": [{"member": "HF", "note": "In HSE06 and r²SCAN the H that is given off ends bonded to N291, and not as a free atom. In HSE06 and r²SCAN the program warned that an end may lie above its minimum, which would make the barrier from it too low. In HSE06 the start lies under 0.03 eV below the top, and so is hardly a minimum. In HSE06 the path from the start has to climb at least 0.23 eV out of a well past the top, which is more than its barrier. So no rate is given that way. In HSE06 and r²SCAN the path passes a well of at least 0.23 eV, so it is more than one step, and only one of its tops was climbed. In HSE06 the path dips at least 0.20 eV under its end on that side of the top, so the barrier from that dip is higher. In r²SCAN the path dips at least 0.11 eV under its end on that side of the top, so the barrier from that dip is higher.", "HSE06": 0.35, "HISS": 0.12, "LC-ωPBE": 0.06, "r²SCAN": 0.21, "r²SCAN+rVV10": 0.1, "RPBE": 0.86}, {"member": "H₂", "note": "In HSE06 and r²SCAN the H that is given off ends bonded to N253, and not as a free atom. In r²SCAN the start's H₂ is stretched, so it is bound to the site and not free.", "HSE06": 1.21, "HISS": 1.06, "LC-ωPBE": 1.01, "r²SCAN": 1.31, "r²SCAN+rVV10": 1.27, "RPBE": 1.56}], "agreement": {"margin": 0.05, "all methods": {"on_each_member's_sign": {"agree": 2, "disagree": 0}, "on_each_pair's_order": {"agree": 1, "disagree": 0}}, "HISS against HSE06": {"on_each_member's_sign": {"agree": 2, "disagree": 0}, "on_each_pair's_order": {"agree": 1, "disagree": 0}, "mean_difference": -0.19, "mean_absolute_difference_as_percent_of_the_mean_size": 24.4, "mean_absolute_difference_in_changes_between_members_as_percent_of_their_mean_size": 9.3}, "LC-ωPBE against HSE06": {"on_each_member's_sign": {"agree": 2, "disagree": 0}, "on_each_pair's_order": {"agree": 1, "disagree": 0}, "mean_difference": -0.245, "mean_absolute_difference_as_percent_of_the_mean_size": 31.4, "mean_absolute_difference_in_changes_between_members_as_percent_of_their_mean_size": 10.5}, "r²SCAN against HSE06": {"on_each_member's_sign": {"agree": 2, "disagree": 0}, "on_each_pair's_order": {"agree": 1, "disagree": 0}, "mean_difference": -0.02, "mean_absolute_difference_as_percent_of_the_mean_size": 15.4, "mean_absolute_difference_in_changes_between_members_as_percent_of_their_mean_size": 27.9}, "r²SCAN+rVV10 against HSE06": {"on_each_member's_sign": {"agree": 2, "disagree": 0}, "on_each_pair's_order": {"agree": 1, "disagree": 0}, "mean_difference": -0.095, "mean_absolute_difference_as_percent_of_the_mean_size": 19.9, "mean_absolute_difference_in_changes_between_members_as_percent_of_their_mean_size": 36.0}, "RPBE against HSE06": {"on_each_member's_sign": {"agree": 2, "disagree": 0}, "on_each_pair's_order": {"agree": 1, "disagree": 0}, "mean_difference": 0.43, "mean_absolute_difference_as_percent_of_the_mean_size": 55.1, "mean_absolute_difference_in_changes_between_members_as_percent_of_their_mean_size": 18.6}}}]}